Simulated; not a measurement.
{"formula": "C12H8Br2N4Ni", "space_group": "Fdd2", "property": "Bader charges", "method": {"name": "r²SCAN+rVV10, with Bader's analysis of the density", "program": "our DFT code", "known_error": "In our tests on over 100 crystals, our DFT code's and VASP's mean charges of an element differed by 0.01 e in the median, and by about 0.3 e at most, in perchlorates, where our DFT code's match a calculation with all the electrons."}, "notes": ["Sites are numbered by element in the order of the structure's list, and are given only where an element's atoms differ by 0.05 e or more.", "A Bader charge is not an oxidation state: in a salt it's usually smaller, and in an alloy it also counts how the atoms share the space.", "Our own script averages the atoms' charges, and gives any maximum of the density on a bond between two like atoms of a non-metal or metalloid to those atoms.", "The remaining notes are on the crystal's structure and ground state.", "Without a U, the gap in r²SCAN+rVV10 of a compound with moments on an open d shell can be several times too narrow.", "r²SCAN+rVV10 can choose the wrong magnetic order, or give one to a crystal that really has none."], "caution": "The crystal's structure or ground state is in some doubt; see the notes after the results.", "values": {"mean_charges_e": {"Ni": 1.06, "C": 0.36, "N": -1.29, "H": 0.12, "Br": -0.57}, "charges_of_unlike_sites_e": {"C1": 0.59, "C2": 0.08, "C3": 0.94, "C4": 0.01, "C5": 0.52, "C6": 0.0, "N1": -1.32, "N2": -1.26, "H1": 0.11, "H2": 0.15, "H3": 0.14, "H4": 0.08}, "mean_basin_volumes_Å3": {"Ni": 10.3, "C": 10.6, "N": 17.8, "H": 5.9, "Br": 33.1}}, "structure": {"cell": {"a": 26.515, "b": 26.854, "c": 3.687}, "sites": [["Ni", "8a", 0, 0, 0], ["C", "16b", 0.0036, 0.1104, 0.0337], ["C", "16b", 0.0129, 0.3411, 0.6014], ["C", "16b", 0.0239, 0.1972, 0.1347], ["C", "16b", 0.0645, 0.332, 0.6448], ["C", "16b", 0.0777, 0.4192, 0.545], ["C", "16b", 0.0969, 0.3721, 0.6115], ["N", "16b", 0.0281, 0.428, 0.5119], ["N", "16b", 0.055, 0.2271, 0.1656], ["H", "16b", 0.0432, 0.102, 0.999], ["H", "16b", 0.0782, 0.2948, 0.7021], ["H", "16b", 0.1023, 0.4512, 0.5197], ["H", "16b", 0.1129, 0.1167, 0.3921], ["Br", "16b", 0.0627, 0.0232, 0.5086]], "relaxed_in": "r²SCAN+rVV10", "starting_structure": "a measured one from the Crystallography Open Database"}, "ground_state": {"method": "r²SCAN+rVV10", "program": "our DFT code", "energy_above_hull_meV_per_atom": 276, "magnetic_order": "ferromagnetic", "kind_of_order_is_decided_in_this_method": false}, "notes_on_the_results": {"notes": ["The remaining notes are on the crystal's structure and ground state.", "The crystal's relaxation began in space group Cc with 54 atoms in the primitive cell, and ended within 0.03 Å of the higher symmetry of space group Fdd2.", "The magnetic order is undecided, since the lowest states are too close to rank with confidence."]}, "run_times": {"this_property": ["Our DFT code, r²SCAN+rVV10 single point with Bader charges (54 atoms, 80 k-points, spin-polarised): 2.7 min on 16 vCPUs (AMD EPYC)."]}}